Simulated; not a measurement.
{"material": "amorphous As₃₄Te₆₆", "nominal_atomic_percent": {"As": 34.0, "Te": 66.0}, "how_its_cells_were_made": "A learned potential (a NEP) cooled 6 melts of about 100 atoms (starting temperature 1200 K) at 0.7 to 2.1 K/ps, under 0.3 GPa, and another, PET-MAD, annealed them. VASP, in r²SCAN+rVV10 without spin, then relaxed each glass's atoms and volume at 0 K. The melts were cooled under a load, which was chosen to bring six trial glasses near their measured densities. So fast a quench leaves more disorder than a real glass has, and the composition may really crystallise or unmix.", "cell": "Number 4 of 6. One cell's values scatter about the glass's.", "atoms_in_the_cell": {"As": 34, "Te": 66}, "structure": {"method": "A learned potential's quench, last relaxed in r²SCAN+rVV10 by our DFT code.", "cubic_cell_side_angstrom": 15.022, "positions_angstrom": {"As": [[14.69, 12.55, 0.0], [0.6, 6.56, 13.13], [11.8, 4.79, 7.84], [8.46, 3.26, 5.91], [10.01, 8.77, 6.86], [7.95, 1.62, 2.83], [5.82, 5.82, 14.63], [14.1, 2.76, 4.58], [9.63, 14.11, 8.65], [3.79, 13.75, 5.68], [9.47, 12.7, 10.68], [4.24, 10.02, 4.83], [10.66, 6.68, 1.73], [10.56, 3.13, 10.87], [12.07, 8.41, 2.81], [14.79, 6.24, 3.51], [15.0, 0.12, 8.03], [5.46, 14.44, 8.93], [11.31, 10.92, 6.83], [6.78, 14.02, 12.69], [8.54, 2.84, 14.01], [1.79, 13.82, 9.07], [10.55, 0.41, 5.83], [2.9, 11.81, 12.24], [7.61, 0.53, 8.48], [4.13, 12.22, 3.65], [9.23, 14.36, 12.45], [6.19, 2.12, 14.43], [9.3, 9.53, 9.15], [0.54, 3.59, 0.8], [0.96, 4.41, 4.74], [1.01, 7.84, 4.98], [5.68, 12.83, 7.02], [3.56, 1.54, 11.24]], "Te": [[12.26, 7.4, 7.14], [6.07, 12.54, 10.65], [9.05, 14.41, 3.87], [0.36, 11.24, 12.79], [3.36, 14.67, 0.55], [12.13, 12.7, 10.54], [9.82, 2.63, 1.28], [0.87, 11.71, 6.35], [10.33, 6.23, 4.33], [4.1, 8.8, 2.48], [6.86, 7.27, 6.72], [14.16, 9.7, 5.51], [10.19, 9.7, 12.78], [5.07, 4.79, 12.31], [1.42, 9.56, 2.1], [3.93, 5.84, 4.02], [11.65, 1.84, 8.85], [0.57, 14.98, 14.89], [5.46, 3.83, 1.24], [12.85, 14.14, 5.48], [1.84, 1.78, 7.08], [0.5, 0.7, 3.86], [7.73, 5.18, 4.25], [9.97, 10.19, 2.81], [12.29, 12.49, 3.24], [11.19, 14.54, 1.66], [2.76, 3.43, 12.93], [12.67, 14.02, 14.15], [14.0, 1.14, 10.31], [6.97, 11.77, 14.26], [10.89, 2.9, 4.92], [7.91, 1.45, 10.91], [3.74, 12.03, 14.74], [8.86, 7.33, 10.58], [9.2, 4.64, 8.1], [6.86, 0.11, 0.97], [8.36, 5.45, 13.95], [1.48, 12.12, 3.25], [12.01, 2.17, 12.84], [0.47, 11.57, 9.27], [2.29, 2.3, 2.39], [4.7, 3.23, 5.58], [7.14, 11.7, 2.53], [3.72, 9.29, 11.85], [1.43, 6.04, 1.44], [13.24, 7.78, 13.63], [12.02, 10.2, 9.3], [9.84, 12.08, 14.25], [7.5, 9.2, 12.38], [8.92, 12.09, 7.06], [6.88, 9.97, 4.71], [2.62, 3.17, 9.36], [2.59, 8.05, 14.02], [0.48, 5.9, 6.83], [13.33, 3.43, 2.13], [0.82, 7.06, 10.58], [13.27, 9.59, 0.73], [12.45, 4.78, 13.84], [4.24, 6.37, 6.66], [8.59, 8.22, 1.32], [12.1, 5.43, 10.45], [4.32, 10.82, 8.03], [5.49, 0.61, 4.92], [1.58, 14.77, 11.58], [6.26, 8.96, 8.91], [14.81, 4.48, 10.24]]}}, "density": {"method": "The volume that VASP's r²SCAN+rVV10 gave after the learned potential's quench.", "known_error": "It was about 4% under the measured density in 32 chalcogenide glasses and films.", "g_per_cm3": 5.37}, "thermal_conductivity": {"method": "Calculated by the harmonic theory of Allen and Feldman, in r²SCAN+rVV10 without spin, by our plane-wave PAW DFT code. That relaxed the cell's atoms again at its volume, to 0.003 eV/Å, and found its force constants by perturbation theory, at 300 eV and Γ. They were interpolated to 4×4×4 wavevectors, with the long-ranged forces of the Born charges. A mode's diffusivity sums its couplings to the others by the heat flux, and we gave that sum's delta function a Gaussian's standard deviation of 0.28 meV, which is four spacings of the lower half of the modes. The modes have Bose–Einstein statistics, and the structure is frozen at every temperature. Anharmonicity, the long free paths of sound waves, any electrons' heat and a film's interfaces are left out.", "known_error": "It usually reads low, and it failed its check on changes. For about 35 chalcogenide glasses and films at room temperature, it gave a median of about 0.75 of the measured value, and 0.6 to 1.15 for eight in ten. Most bulk selenides read about 0.7, as did Ge₂Sb₂Te₅, the best-measured film, while one laboratory's films and two Te-rich glasses mostly read high. It followed the changes among bulk Ge–Ga–Se glasses, but among like tellurides it did worse than assuming none. Other temperatures are unchecked, and many such glasses soften or crystallise below 600 K.", "cautions": ["Some of these results are doubtful; see the notes after them."], "at_300_k_w_per_m_k": 0.127, "along_x_y_and_z_at_300_k_w_per_m_k": [0.122, 0.134, 0.126], "by_temperature_w_per_m_k": {"100 K": 0.12, "150 K": 0.124, "200 K": 0.126, "250 K": 0.127, "300 K": 0.127, "400 K": 0.128, "500 K": 0.128, "600 K": 0.128}, "notes_on_the_results": {"cautions": ["In this cell, some interpolated modes away from Γ are imaginary, and are left out."]}}, "dielectric_response": {"method": "Perturbation theory in r²SCAN+rVV10 by our DFT code, on one shifted k-point, with the ions' part from the harmonic modes at Γ. One soft mode can dominate that part in a cell.", "known_error": "These weren't checked against measurements, and defect levels in a quenched cell's gap can inflate them. In 99 chalcogenide cells the electronic constant was a median 6% above that of a method in VASP, and the static one 9%. In this cell, the program warned that the k-points may be too few for this response.", "electronic_dielectric_constant": 17.8, "static_dielectric_constant": 33.6, "mean_born_charges_e": {"As": 0.89, "Te": -0.46}}, "notes_on_the_results": {"remarks": ["1 of the 6 melts showed Bragg peaks at first, and ended amorphous only when cooled again, faster."]}, "run_times": ["r²SCAN+rVV10 relaxation, perturbation theory with a field and Allen–Feldman sums in our DFT code (100 atoms): 3,554 s on 16 vCPUs (AMD EPYC)."]}